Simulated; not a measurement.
{"formula": "SnO2", "crystal": "SnO2", "space_group": "P4_2/mnm", "property": "how much a point defect lowers the lattice thermal conductivity", "of": {"defect": "Ni between the atoms", "charge": 2, "unpaired_electrons": 2, "masses_amu": {"Ni": 58.7}, "1e20_per_cm3_as_percent_of_the_atoms": 0.12}, "series": ["Defects between the atoms in SnO2, at a charge of +2, as scatterers of heat", "Ni between the atoms in SnO2, at each charge, as a scatterer of heat", "Ni between the atoms in different crystals, at a charge of +2, as a scatterer of heat"], "method": {"programs": "VASP 6.6.1 for the forces, phono3py 4.13 for three-phonon scattering and the Boltzmann equation, FourPhonon 1.3 for four-phonon scattering, and our own scripts for the sum over the three lowest branches, isotope scattering (by Tamura's formula), relaxations, force constants and T-matrix", "steps": ["The defect's spin and starting structure were taken from a separate search of ours in VASP, among several structures.", "It was relaxed in r²SCAN in supercells of 72 and 192 sites, and from r²SCAN's structure in HSE06 and in PBEsol in 72, each at that method's own lattice constants, in a uniform background charge, with its spin held. Its distances and stretching constants are given for the large supercell in r²SCAN, and for the small one in the other two. ", "In each of those, force constants were calculated for the guest and its first neighbours, and for any far-moved or spin-bearing atoms and their neighbours, by moves of ±0.02 Å, with symmetry used for equivalent atoms. In r²SCAN's small supercell that was done for the nearest 15 atoms, out to about the second neighbours, and every method takes the outer ones' part from there. HSE06 and PBEsol take the change from the small supercell to the large one from r²SCAN. Further out, to about 9 Å, the change in the force constants comes from the defect's strain and the pure crystal's third-order constants.", "Each phonon's rate of scattering is the T-matrix's, which holds to all orders for one defect in an endless crystal (after Mingo and others, 2010). It's averaged over the defect's orientations, multiplied by the concentration, and added to the phonon's other rates. A rate that is given for a frequency is a weighted mean over the phonons within about 12% of it, each scaled to it as the fourth power (or within about 20% and as the square, for the pure crystal's). So near a sharp resonance it can be far from the rate at that very frequency. Mass and bonds interfere, so their separate parts don't add up to the whole. A resonance here is a frequency at which one scattering channel's phase shift rises through an odd multiple of π/2, where that channel scatters as strongly as it can. It may be sharp or very broad, and is counted only if the shift goes on by at least 0.1π before it falls back. The shifts are found with the crystal's spectrum smoothed over about 0.2% of its highest frequency, so a resonance that needs a sharper feature of that spectrum, such as a flat band's edge, isn't counted. In 200 tests on coarser grids of frequencies and wavevectors, 96% gave the same result within 3%. In the others the lowest resonance moved by up to 60%, or was found on only one grid.", "The pure crystal was relaxed in each method, at 0 K and with no thermal expansion. HSE06's was relaxed in r²SCAN with the hybrid's change in the forces and stress added, as found in a supercell of 72 atoms.", "Its harmonic force constants come from moving each atom by ±0.02 Å, in r²SCAN in a supercell of 192 atoms. HSE06's and PBEsol's are those, plus the method's own difference from r²SCAN in 72 atoms. Each supercell has one k-point, away from Γ, and a cutoff of 420 eV. The dipoles' long-range part has VASP's Born charges in PBEsol, and the electronic permittivity in r²SCAN from our DFT code. It's multiplied by 1.06 in HSE06 and 0.89 in PBEsol, as fitted to their distant force constants.", "Its third- and fourth-order constants were fitted to the forces in small, randomly shaken supercells, in r²SCAN and in PBEsol. HSE06 has no fit of its own. It takes r²SCAN's, with the third order multiplied by 1.00, the ratio of the two methods' cubic forces in one shaken supercell.", "The conductivity is the lattice's alone, with three-phonon, four-phonon and natural isotope scattering, and is a mean over directions unless one is named. Relaxation times were summed over a mesh of 7,225 wavevectors, except in the three lowest branches, which our own script summed over 6,000 distinct ones that crowd towards Γ. There the three- and four-phonon rates are interpolated, with the three-phonon ones near Γ calculated on meshes two and four times as fine. For longer waves than were calculated, both are taken to fall as the square of the frequency. What the full solution of the Boltzmann equation adds to the relaxation times' result was taken from a mesh of 1,053 wavevectors, and the tunnelling between branches was added."], "known_error": "This method missed our pass mark against measurements at 300 K. For 11 impurities that give few free carriers, r²SCAN's added thermal resistivity is typically off by a factor of 1.6, either way, where the mark was 1.5. The worst three are off by 2.5 to 3, and the conductivity itself typically by 22%. Of 21 pairs of their samples that differ clearly, 15 are in the right order. A twelfth impurity gave no result. No oxide or interstitial is in that check. It's much worse for dopants that give free carriers. For five in Si, 3C-SiC and GaN, the measured added resistivity is typically four times r²SCAN's, and can be far more, probably because the carriers' own scattering is left out. So these values aren't those of a crystal with that many free carriers. The change in the force constants is cut off beyond the nearest atoms, in every method alike. Against r²SCAN's own forces for a frozen sound wave, on ten dopants, that put the bonds' part of the scattering off by about 10% in the middle of the acoustic band, and by a typical factor of 1.5 (2.7 at worst) at the lowest frequencies tested, either way. Against published calculations of 12 defects, r²SCAN's added resistivity is within 40% for nine. For three shallow dopants it's about two to four times smaller than theirs, which we haven't explained."}, "results": {"r²SCAN": {"mean_conductivity_at_300_K_without_free_carriers_W_per_m_K": {"pure": 47.4, "1e17 per cm³": 47.4, "1e18 per cm³": 47.1, "1e19 per cm³": 44.9, "1e20 per cm³": 33.1, "1e21 per cm³": 15.1}, "defects_per_cm3_that_lower_it_by": {"a tenth": 2.1e+19, "half": 3.1e+20}, "with_1e20_defects_per_cm3": {"fall_at_300_K_percent": 30, "added_thermal_resistivity_at_300_K_m_K_per_kW": 9.1, "conductivity_at_300_K_with_part_of_the_scattering_W_per_m_K": {"the change of the bonds alone, as if the guest had no mass": 34.3}, "other_conductivities_W_per_m_K": {"across c, at 300 K": {"pure": 41.5, "with_defects": 28.7}, "along c, at 300 K": {"pure": 59.2, "with_defects": 42.1}, "at 200 K": {"pure": 80.8, "with_defects": 48.4}, "at 400 K": {"pure": 33.2, "with_defects": 25.3}, "at 600 K": {"pure": 20.8, "with_defects": 17.3}, "with boundaries that limit free paths to 20 nm, at 300 K": {"pure": 12.1, "with_defects": 9.5}, "with boundaries that limit free paths to 100 nm, at 300 K": {"pure": 23.9, "with_defects": 16.4}, "with boundaries that limit free paths to 1000 nm, at 300 K": {"pure": 37.8, "with_defects": 25.0}}, "below_which_half_of_the_heat_is_carried_by_relaxation_times_at_300_K": {"frequency_THz": {"pure": 3.1}, "free_path_nm": {"pure": 80}}, "mean_scattering_rates_of_phonons_at_300_K_per_ns": {"1.5 THz": {"by_the_defects": 2.0, "by_their_bonds_alone": 1.8, "in_the_pure_crystal": 15}, "2 THz": {"by_the_defects": 7.6, "by_their_bonds_alone": 6.9, "in_the_pure_crystal": 26}, "3 THz": {"by_the_defects": 68, "by_their_bonds_alone": 45, "in_the_pure_crystal": 52}, "4 THz": {"by_the_defects": 86, "by_their_bonds_alone": 64, "in_the_pure_crystal": 90}, "6 THz": {"by_the_defects": 120, "by_their_bonds_alone": 100, "in_the_pure_crystal": 170}, "8 THz": {"by_the_defects": 120, "by_their_bonds_alone": 120, "in_the_pure_crystal": 230}}}, "lowest_resonance": {"frequency_THz": 3.1}, "the_guest's_neighbours": [{"to": "2 O", "distance_Å": 1.91, "stretching_constant_eV_per_Å2": 11.6}, {"to": "4 O", "distance_Å": 2.14, "stretching_constant_eV_per_Å2": 1.8}, {"to": "2 Sn", "distance_Å": 2.64, "stretching_constant_eV_per_Å2": 5.8}], "principal_stiffnesses_against_moving_that_atom_alone_eV_per_Å2": {"Ni": [6.9, 13.1, 33.4]}}, "HSE06": {"mean_conductivity_at_300_K_without_free_carriers_W_per_m_K": {"pure": 47.9, "1e17 per cm³": 47.9, "1e18 per cm³": 47.7, "1e19 per cm³": 45.4, "1e20 per cm³": 33.3, "1e21 per cm³": 15.1}, "defects_per_cm3_that_lower_it_by": {"a tenth": 2.1e+19, "half": 3e+20}, "with_1e20_defects_per_cm3": {"fall_at_300_K_percent": 30, "added_thermal_resistivity_at_300_K_m_K_per_kW": 9.1, "conductivity_at_300_K_with_part_of_the_scattering_W_per_m_K": {"the change of the bonds alone, as if the guest had no mass": 34.5}, "other_conductivities_W_per_m_K": {"across c, at 300 K": {"pure": 41.7, "with_defects": 28.6}, "along c, at 300 K": {"pure": 60.4, "with_defects": 42.8}, "at 200 K": {"pure": 82.1, "with_defects": 48.8}, "at 400 K": {"pure": 33.6, "with_defects": 25.5}, "at 600 K": {"pure": 21.0, "with_defects": 17.5}, "with boundaries that limit free paths to 20 nm, at 300 K": {"pure": 12.4, "with_defects": 9.66}, "with boundaries that limit free paths to 100 nm, at 300 K": {"pure": 24.1, "with_defects": 16.5}, "with boundaries that limit free paths to 1000 nm, at 300 K": {"pure": 38.1, "with_defects": 25.1}}, "below_which_half_of_the_heat_is_carried_by_relaxation_times_at_300_K": {"frequency_THz": {"pure": 3.1}, "free_path_nm": {"pure": 83}}, "mean_scattering_rates_of_phonons_at_300_K_per_ns": {"1.5 THz": {"by_the_defects": 2.1, "by_their_bonds_alone": 1.8, "in_the_pure_crystal": 14}, "2 THz": {"by_the_defects": 8.1, "by_their_bonds_alone": 7.3, "in_the_pure_crystal": 25}, "3 THz": {"by_the_defects": 71, "by_their_bonds_alone": 49, "in_the_pure_crystal": 51}, "4 THz": {"by_the_defects": 89, "by_their_bonds_alone": 68, "in_the_pure_crystal": 90}, "6 THz": {"by_the_defects": 110, "by_their_bonds_alone": 100, "in_the_pure_crystal": 170}, "8 THz": {"by_the_defects": 120, "by_their_bonds_alone": 120, "in_the_pure_crystal": 220}}}, "lowest_resonance": {"frequency_THz": 3.1}, "the_guest's_neighbours": [{"to": "2 O", "distance_Å": 1.91, "stretching_constant_eV_per_Å2": 11.6}, {"to": "4 O", "distance_Å": 2.14, "stretching_constant_eV_per_Å2": 1.7}], "principal_stiffnesses_against_moving_that_atom_alone_eV_per_Å2": {"Ni": [7.1, 13.6, 34.7]}}, "PBEsol": {"mean_conductivity_at_300_K_without_free_carriers_W_per_m_K": {"pure": 38.6, "1e17 per cm³": 38.6, "1e18 per cm³": 38.4, "1e19 per cm³": 36.9, "1e20 per cm³": 27.9, "1e21 per cm³": 13.2}, "defects_per_cm3_that_lower_it_by": {"a tenth": 2.5e+19, "half": 3.6e+20}, "with_1e20_defects_per_cm3": {"fall_at_300_K_percent": 28, "added_thermal_resistivity_at_300_K_m_K_per_kW": 9.9, "conductivity_at_300_K_with_part_of_the_scattering_W_per_m_K": {"the change of the bonds alone, as if the guest had no mass": 28.7}, "other_conductivities_W_per_m_K": {"across c, at 300 K": {"pure": 33.7, "with_defects": 24.3}, "along c, at 300 K": {"pure": 48.3, "with_defects": 35.2}, "at 200 K": {"pure": 65.4, "with_defects": 40.8}, "at 400 K": {"pure": 27.1, "with_defects": 21.3}, "at 600 K": {"pure": 16.9, "with_defects": 14.4}, "with boundaries that limit free paths to 20 nm, at 300 K": {"pure": 10.9, "with_defects": 8.68}, "with boundaries that limit free paths to 100 nm, at 300 K": {"pure": 20.7, "with_defects": 14.7}, "with boundaries that limit free paths to 1000 nm, at 300 K": {"pure": 31.4, "with_defects": 21.7}}, "below_which_half_of_the_heat_is_carried_by_relaxation_times_at_300_K": {"frequency_THz": {"pure": 3.0}, "free_path_nm": {"pure": 68}}, "mean_scattering_rates_of_phonons_at_300_K_per_ns": {"1.5 THz": {"by_the_defects": 2.3, "by_their_bonds_alone": 2.0, "in_the_pure_crystal": 19}, "2 THz": {"by_the_defects": 9.5, "by_their_bonds_alone": 8.7, "in_the_pure_crystal": 33}, "3 THz": {"by_the_defects": 75, "by_their_bonds_alone": 52, "in_the_pure_crystal": 65}, "4 THz": {"by_the_defects": 89, "by_their_bonds_alone": 62, "in_the_pure_crystal": 110}, "6 THz": {"by_the_defects": 110, "by_their_bonds_alone": 93, "in_the_pure_crystal": 170}, "8 THz": {"by_the_defects": 140, "by_their_bonds_alone": 150, "in_the_pure_crystal": 310}}}, "lowest_resonance": {"frequency_THz": 4.2}, "the_guest's_neighbours": [{"to": "2 O", "distance_Å": 1.91, "stretching_constant_eV_per_Å2": 10.5}, {"to": "4 O", "distance_Å": 2.14, "stretching_constant_eV_per_Å2": 1.7}, {"to": "2 Sn", "distance_Å": 2.63, "stretching_constant_eV_per_Å2": 5.4}], "principal_stiffnesses_against_moving_that_atom_alone_eV_per_Å2": {"Ni": [6.9, 12.4, 30.5]}}}, "agreement": "At 300 K, 1e20 of these defects per cm³ lower the mean conductivity by 30% in r²SCAN, 30% in HSE06 and 28% in PBEsol. So the methods agree closely on the added resistivity, whose largest value is 1.09 times the smallest. The lowest resonance is at 3.1 THz in r²SCAN, 3.1 THz in HSE06 and 4.2 THz in PBEsol.", "structure": {"host": {"cell_in_Å": {"r²SCAN": {"a": 4.765, "c": 3.207}, "HSE06": {"a": 4.756, "c": 3.194}, "PBEsol": {"a": 4.772, "c": 3.216}}, "sites_in_r²SCAN": [["Sn", "2a", 0.0, 0.0, 0.0], ["O", "4f", 0.3058, 0.3058, 0.0]], "starting_structure": "a measured one from the Crystallography Open Database"}, "the_guest's_place_in_r²SCAN_as_fractions_of_the_cell": [0.5, 0.0, 0.5], "nearby_atoms_in_r²SCAN_in_Å_from_the_guest_with_x_along_a_and_y_in_the_plane_of_a_and_b": [["Ni", 0.0, 0.0, 0.0], ["O", -1.59, -1.06, 0.0], ["O", 1.59, 1.06, 0.0], ["O", 0.82, -1.33, -1.46], ["O", -0.82, 1.33, -1.46], ["O", 0.82, -1.33, 1.46], ["O", -0.82, 1.33, 1.46], ["Sn", -0.06, -2.64, 0.0], ["Sn", 0.06, 2.64, 0.0], ["Sn", -2.49, 0.0, -1.63], ["Sn", 2.49, 0.0, -1.63], ["Sn", -2.49, 0.0, 1.63], ["Sn", 2.49, 0.0, 1.63], ["O", 3.31, -0.93, 0.0], ["O", -3.31, 0.93, 0.0]]}, "notes": {"on all the methods": ["These values are for this defect alone, spread at random, with no clusters or precipitates. The higher concentrations may be far more than the crystal can dissolve.", "A charged defect comes with free carriers or with other defects that balance its charge, and their own scattering is left out, as is any heat that carriers conduct. For a shallow dopant, the free carriers can scatter more than the dopant does.", "The charge's pull on the ions is included only within the supercell. In 16 tests in r²SCAN, carrying it on to 11 Å by Coulomb's law typically raised the added resistivity by about 10% (from −4 to +21%), so it's probably a little low here, unless other charges screen that pull. The rates at the lowest frequencies typically rose by half, and at most nearly threefold, while some others fell. In 56 more tests it moved the lowest resonance by over 10% in about a tenth, and at most by a factor of two.", "Scattering by the defect's spin, or by its hopping between equivalent distortions, is left out.", "Spin–orbit coupling is left out.", "In r²SCAN, the added resistivity at 1e20 per cm³ changes by 2% without the finest mesh of wavevectors, by relaxation times, and by 1.1% if the second neighbours' own force constants come from the strain alone.", "The pure crystal's own force constants and scattering rates were calculated once beforehand, in 563 core-hours, which the runs below leave out.", "VASP prints its BRMIX warning once in a charged cell's first, rough run, since that starts from neutral atoms' density. That one is harmless."]}, "run_times": ["r²SCAN relaxation in VASP (73 atoms): 1,627 s on 16 vCPUs (AMD EPYC).", "r²SCAN force constants in VASP, 6 runs (73 atoms): 737 to 1,166 s each on 16 vCPUs (AMD EPYC, Intel Xeon).", "the change in the force constants, and the supercell's stability, 4 runs: 2 s each on 4 vCPUs (AMD EPYC, Intel Xeon).", "r²SCAN relaxation in VASP, 2 runs (193 atoms): 1,595 to 16,381 s each on 32 vCPUs (Intel Xeon).", "r²SCAN force constants in VASP, 4 runs (193 atoms): 4,760 to 13,309 s each on 32 vCPUs (AMD EPYC, Intel Xeon).", "the T-matrix, and the Boltzmann equation in phono3py, 3 runs: 268 to 331 s each on 16 vCPUs (AMD EPYC).", "the scattering's phase shifts, for any resonances, 3 runs: 61 to 73 s each on 16 vCPUs (AMD EPYC).", "HSE06 relaxation in VASP (73 atoms): 1,262 s on 32 vCPUs (Intel Xeon).", "HSE06 single point, with the orbitals' phases, in VASP (73 atoms): 757 s on 32 vCPUs (Intel Xeon).", "HSE06 force constants in VASP, 4 runs (73 atoms): 2,176 to 4,546 s each on 32 vCPUs (AMD EPYC, Intel Xeon).", "PBEsol relaxation in VASP (73 atoms): 505 s on 16 vCPUs (AMD EPYC).", "PBEsol force constants in VASP (73 atoms): 2,526 s on 16 vCPUs (AMD EPYC)."]}